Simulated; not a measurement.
{"formula": "Gd2Ir2Be", "space_group": "Immm", "property": "Mössbauer parameters", "of": {"nucleus": "155Gd"}, "method": {"name": "r²SCAN", "program": "dft", "known_error": "In our tests its isomer shifts missed 17 measured ones by 0.02 mm/s on average, of a range of 0.7."}, "notes": ["The parameters are for atoms at rest. Velocities are for the γ ray of 86.5 keV. The coupling is eQVzz, for the ground level's tabulated quadrupole moment Q of +1270 mb (Stone, IAEA, INDC(NDS)-0833, 2021).", "The isomer shift is against a source in SmPd₃, from the density at the nucleus by a straight line that is fitted to the measured shifts of 17 sites. Thirteen of those sites are in closely related silicides, and none is in an oxide. In our tests on three metals, Vzz was 0.4 to 1.6 times the measured one.", "Spin–orbit coupling is left out, which can move the gradients at and beside Gd and Ir. In our tests it moved some heavy elements' by next to nothing, and Bi's in Bi₂Se₃ by over half.", "The gradients are those of the magnetic state, whose order, uneven filling of the orbitals or slight distortion can give a site a gradient or an asymmetry that the structure's symmetry forbids.", "The remaining notes are on the crystal's structure and ground state.", "r²SCAN can choose the wrong magnetic order in a metal."], "structure": {"cell": {"a": 3.784, "b": 5.803, "c": 8.691}, "sites": [["Gd", "4i", 0, 0, 0.3048], ["Ir", "4g", 0, 0.2436, 0], ["Be", "2b", 0, 0.5, 0.5]], "relaxed_in": "r²SCAN", "starting_structure": "a guess, made by putting other elements into another crystal's structure, and relaxing or resizing it with learned potentials"}, "values": {"sites": {"Gd": {"isomer_shift_mm_per_s": 0.09, "quadrupole_coupling_mm_per_s": -6.11, "Vzz_1e21_V_per_m2": -13.9, "asymmetry": 0.47, "Vzz_axis": "along c"}}}, "ground_state": {"method": "r²SCAN", "program": "dft", "energy_above_hull_meV_per_atom": 0, "magnetic_order": "ferromagnetic"}, "notes_on_the_results": {"notes": ["No hyperfine field is given, since in our tests at Eu and Gd its contact part was 3 to 8 times the whole measured field."]}, "run_times": {"this_property": ["r²SCAN single point with electric field gradients, 2 runs (5 atoms, spin-polarised): 24 s (1,944 k-points) and 40 s (4,608 k-points) on 16 vCPUs (AMD EPYC)."]}}